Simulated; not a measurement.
{"formula": "KMoO2(AsO4)", "space_group": "Pnma", "property": "electric field gradients and quadrupole couplings", "method": {"name": "r²SCAN", "program": "dft", "known_error": "In our tests on 74 crystals, 83 quadrupole couplings of various elements lay typically 10% from the measured ones, and within 25% four times in five, though small ones can be far off."}, "notes": ["The gradients are for atoms at rest. Vzz is the tensor's principal value of largest size. A coupling is the size of eQVzz/h, for the isotope's tabulated quadrupole moment Q (Stone, IAEA, INDC(NDS)-0833, 2021). A site's number counts its element's sites in the structure's order.", "The remaining notes are on the crystal's structure and ground state.", "In a wide-gap oxide of Ti, V, Nb, Ta, Mo or W, the gap in r²SCAN is typically 0 to 15% below the measured edge of absorption, by our tests."], "values": {"sites": {"K": {"Vzz_1e21_V_per_m2": 2.83, "asymmetry": 0.38, "isotope": "39K", "quadrupole_coupling_size_MHz": 4.13, "highest_NQR_line_MHz": 2.11}, "Mo": {"Vzz_1e21_V_per_m2": -8.2, "asymmetry": 0.7, "isotope": "95Mo", "quadrupole_coupling_size_MHz": 4.36, "highest_NQR_line_MHz": 1.21}, "As": {"Vzz_1e21_V_per_m2": -5.68, "asymmetry": 0.56, "Vzz_axis": "at 30° to its shortest bond (to O)", "isotope": "75As", "quadrupole_coupling_size_MHz": 42.7, "highest_NQR_line_MHz": 22.5}, "O1": {"Vzz_1e21_V_per_m2": 6.36, "asymmetry": 0.26, "isotope": "17O", "quadrupole_coupling_size_MHz": 3.93, "highest_NQR_line_MHz": 1.16}, "O2": {"Vzz_1e21_V_per_m2": 13.8, "asymmetry": 0.21, "isotope": "17O", "quadrupole_coupling_size_MHz": 8.55, "highest_NQR_line_MHz": 2.54}, "O3": {"Vzz_1e21_V_per_m2": 4.76, "asymmetry": 0.16, "isotope": "17O", "quadrupole_coupling_size_MHz": 2.95, "highest_NQR_line_MHz": 0.88}, "O4": {"Vzz_1e21_V_per_m2": 13.7, "asymmetry": 0.19, "isotope": "17O", "quadrupole_coupling_size_MHz": 8.48, "highest_NQR_line_MHz": 2.53}, "O5": {"Vzz_1e21_V_per_m2": 13.4, "asymmetry": 0.33, "isotope": "17O", "quadrupole_coupling_size_MHz": 8.3, "highest_NQR_line_MHz": 2.44}}}, "structure": {"cell": {"a": 10.782, "b": 6.646, "c": 6.959}, "sites": [["K", "4a", 0, 0, 0], ["Mo", "4c", 0.1602, 0.25, 0.4542], ["As", "4c", 0.3459, 0.25, 0.0418], ["O", "4c", 0.0901, 0.25, 0.6749], ["O", "4c", 0.2062, 0.25, 0.1499], ["O", "4c", 0.3126, 0.25, 0.5161], ["O", "4c", 0.4715, 0.25, 0.1847], ["O", "8d", 0.1488, 0.5432, 0.3972]], "relaxed_in": "r²SCAN", "starting_structure": "a measured one from the Crystallography Open Database"}, "ground_state": {"method": "r²SCAN", "program": "dft", "energy_above_hull_meV_per_atom": 0, "magnetic_order": "none"}, "notes_on_the_results": {"notes": ["By Löwdin's projections, As's p orbital along the axis of Vzz holds 0.66 electrons, and the two across it 0.66 each on average. These counts move charge from anions to cations, so they compare only between sites with like neighbours, and to about 0.03 electron. In our tests an imbalance of under 0.2 electron followed the gradient poorly."]}, "run_times": {"this_property": ["r²SCAN single point with electric field gradients (36 atoms, 72 k-points): 18 s on 16 vCPUs (AMD EPYC).", "r²SCAN single point (36 atoms, 72 k-points): 27 s on 16 vCPUs (AMD EPYC).", "Together these used 12 vCPU-minutes."]}}